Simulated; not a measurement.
{"formula": "KTl3Zn2F8", "space_group": "P-3m1", "property": "relaxed structure and formation energy", "method": {"name": "r²SCAN", "program": "our DFT code", "known_error": "On oxides and halides in our tests, it missed measured formation enthalpies by 0.07 eV per atom and volumes by 1% on average. Its competing phases and elements may have used any of our builds. Put on one zero, their energies agreed within 0.13 meV per atom in nine of ten, but about one magnetic run in fifty ended in another state."}, "notes": ["A learned potential took the relaxation's first steps, and DFT finished it. No distortion of lower symmetry was looked for, except any that an order of spins or orbitals brings, so the crystal may be unstable against one.", "The values with spin–orbit coupling rest on a further run, with no atom moved. All the others leave it out. In our tests on six compounds, our DFT code and VASP differed by 0.01 eV per atom on average in the coupling's effect on the formation energy.", "The hull is built from a list of measured and predicted phases of these elements, in the same method. Most of those were relaxed by a learned potential and then loosely by DFT, which in a few left the potential's cell as it was.", "Without spin–orbit coupling, which lowers free atoms of Tl, Pb, Bi and Po, the cohesive energy is too high.", "A label such as Tl1 counts that element's sites, in the structure's order.", "The formation energy is relative to bcc K, hcp Tl, hcp Zn and F₂ molecules.", "Our list of phases has no other structure of this formula, so none was compared.", "Without spin–orbit coupling, the gap in r²SCAN of a halide of Tl or Pb is typically about 10% too narrow.", "With spin–orbit coupling a gap in r²SCAN is usually too narrow, so it needn't be nearer the real one than the gap without."], "structure": {"cell": {"a": 6.085, "c": 8.2}, "sites": [["K", "1a", 0, 0, 0], ["Tl", "1b", 0, 0, 0.5], ["Tl", "2d", "1/3", "2/3", 0.1672], ["Zn", "2d", "1/3", "2/3", 0.686], ["F", "2d", "1/3", "2/3", 0.4559], ["F", "6i", 0.1679, 0.8321, 0.7757]], "relaxed_in": "r²SCAN", "before_relaxation": {"source": "a calculated one from the Alexandria database", "space_group": "P-3m1", "cell": {"a": 6.333, "c": 8.232}, "sites": [["K", "1a", 0, 0, 0], ["Tl", "1b", 0, 0, 0.5], ["Tl", "2d", "1/3", "2/3", 0.1704], ["Zn", "2d", "1/3", "2/3", 0.6936], ["F", "2d", "1/3", "2/3", 0.4604], ["F", "6i", 0.1694, 0.8306, 0.7782]]}}, "values": {"formation_energy_eV_per_atom": -2.298, "energy_above_hull_meV_per_atom": 94, "cohesive_energy_eV_per_atom": 3.52, "band_gap_eV": 4.35, "gap_is_direct": false, "least_direct_gap_eV": 4.36, "density_g_per_cm3": 5.9, "volume_Å3_per_atom": 18.78, "magnetic_order": "none", "formation_energy_with_spin_orbit_eV_per_atom": -2.257, "band_gap_with_spin_orbit_eV": 4.19, "least_direct_gap_with_spin_orbit_eV": 4.2, "dimensions_of_bonding": 3, "is_polar": false, "nearest_neighbours_Å": {"Zn–F": 1.89, "Tl–F": 2.37, "K–F": 2.55}, "neighbours": {"K": "6 F at 2.55 Å", "Tl1": "6 F at 2.87 Å", "Tl2": "1 F at 2.37 Å [6 more F at 3.08 Å]", "Zn": "4 F at 1.89 Å [ZnF₄ tetrahedron, angles 106 to 113°]", "F1": "1 Zn at 1.89 Å and 1 Tl at 2.37 Å (Zn–F–Tl 180°)", "F2": "1 Zn at 1.89 Å, 1 K at 2.55 Å and 1 Tl at 2.87 Å"}, "shortest_distances_of_other_pairs_Å": {"Tl–Zn": 3.71, "K–Tl": 3.77}, "lowest_mixture_of_other_formulas": [{"formula": "Tl2ZnF4", "space_group": "I4/mmm", "share_of_atoms": 0.5, "formation_energy_eV_per_atom": -2.221, "structure_is_from": "OQMD"}, {"formula": "KZnF3", "space_group": "Pm-3m", "share_of_atoms": 0.357, "formation_energy_eV_per_atom": -2.836, "structure_is_from": "the Materials Project"}, {"formula": "TlF", "space_group": "Pbcm", "share_of_atoms": 0.143, "formation_energy_eV_per_atom": -1.882, "structure_is_from": "the Materials Project"}], "energy_above_that_mixture_meV_per_atom": 94}, "notes_on_the_results": {"notes": ["Through its 6 F, Tl1 shares corners with 6 Zn. Through its 1 F, Tl2 shares a corner with 1 Zn. Through its 4 F, Zn shares corners with 4 Tl. That count leaves out K.", "No moments survive from a start with parallel spins.", "The band gap is indirect, from H to L. The least direct gap lies at L."]}, "run_times": {"relaxation_and_ground_state": ["The learned potential PET-MAD, first guess at the structure, which DFT may not use (14 atoms): 15 s on 4 vCPUs (AMD EPYC).", "Our DFT code, r²SCAN single point, 2 runs (14 atoms, 36 k-points): 8 s and 19 s (spin-polarised) on 4 vCPUs (Intel Xeon).", "Our DFT code, r²SCAN relaxation (14 atoms, 36 k-points, 7 steps): 32 s on 4 vCPUs (Intel Xeon).", "Our DFT code, r²SCAN relaxation (14 atoms, 144 k-points, 2 steps): 4 s on 16 vCPUs (Intel Xeon).", "Our DFT code, r²SCAN single point with band energies, 3 runs (14 atoms, 36 k-points): from 10 s (bands at 33 k-points) to 36 s (bands at 47 k-points) on 4 vCPUs (Intel Xeon), summing to 61 s.", "Our DFT code, r²SCAN+SOC single point with band energies, 2 runs (14 atoms, 36 k-points): 5 s (bands at 11 k-points) and 13 s (with a search for the band edges over many further k-points) on 16 vCPUs.", "Together these used 15 vCPU-minutes."]}}